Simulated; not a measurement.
{"material": "amorphous Ti₅₃Hf₂₇Mg₂₀ oxide", "family": "amorphous high-κ oxides", "design": {"base": "Ti", "second": "Hf", "second_percent": 27, "third": "Mg", "third_percent": 20, "fourth": null, "fourth_percent": 0, "nitrogen": 0}, "nominal_atomic_percent": {"Hf": 9.64, "Mg": 7.14, "O": 64.29, "Ti": 18.93}, "method": "One cell of this glass, which learned potentials quenched from the melt and DFT then relaxed. One cell's values scatter about the glass's. Springs kept the hot anions from pairing. So fast a quench leaves more disorder than a real glass has, and the composition may really crystallise or unmix. VASP then calculated the cells in r²SCAN+rVV10 at one k-point, without spin. A cell counts as relaxed if no force is over 0.15 eV/Å. A learned potential proposes how the ions follow a strain or a field, and directions in which it slides are pinned. That can leave one cell's modulus a fifth too high. The moduli are Voigt's averages, an upper bound. Neighbours are counted within 1.32 times the cation's usual distance to its three nearest anions, and their means are over the cations. The mean bond length averages each kind of bond's median. The formation energy is from the elements' crystals and molecules, whose runs had their own cutoff and k-meshes, with no correction. The electrons' responses are plain r²SCAN's. The spectrum is of independent electrons on a finer mesh, with the empty bands raised by HSE06's shift. Tauc's line is fitted where α is 30,000 to 200,000 per cm, and no gap is given where it ends well below the cells' lowest transitions. The index is at 633 nm, from ε∞ in a finite field, with that spectrum's dispersion.", "check_against_measurements": {"summary": "Against measurements on dense films and bulk glasses of oxides and oxynitrides, this method's mean error, and its root-mean-square error in a change, were: density 1% low and 5% (45 cases); Young's modulus 18% low and 21% (29 cases); index 1% high and 3% (34 cases); dielectric constant κ 3% low and 37% (76 cases); Tauc gap 13% low and 23% (31 cases, and 1 with no value). Over amorphous materials of all sorts, they were 1% high and 2% for 50 bond lengths, and 1% high and 13% for 53 coordination numbers. No formation energy or thermal conductivity was compared.", "properties": {"density": {"bar": "met", "least_change_taken_as_resolved": "12%"}, "Young's modulus": {"bar": "missed, with an error in a change of 21% (23% among films), against a bar of 11% and 64% for predicting no change", "least_change_taken_as_resolved": "26%"}, "refractive index": {"bar": "missed, with an error in a change of 4.1% among films, against a bar of 3.5% and 19% for predicting no change", "least_change_taken_as_resolved": "7%"}, "dielectric constant κ": {"bar": "missed, with an error in a change of 37% (45% among films), against a bar of 15% and 90% for predicting no change", "least_change_taken_as_resolved": "57%"}, "Tauc gap": {"bar": "missed, with an error in a change of 23%, against a bar of 9% and 39% for predicting no change", "least_change_taken_as_resolved": "26%"}, "mean bond length": {"bar": "missed, with an error in a change of 2.7% among films, against a bar of 2% and 22% for predicting no change", "least_change_taken_as_resolved": "4%"}, "mean coordination number": {"bar": "missed, with an error in a change of 13% (15% among films), against a bar of 10% and 69% for predicting no change", "least_change_taken_as_resolved": "17%"}}}, "atoms_in_the_cell": {"Hf": 9, "Mg": 8, "O": 64, "Ti": 19}, "density_g_per_cm3": 5.43, "youngs_modulus_gpa": 128.925, "mean_coordination": 5.778, "mean_bond_length_angstrom": 2.017, "formation_energy_ev_per_atom": -3.375, "bulk_modulus_gpa": 113.547, "shear_modulus_gpa": 49.179, "failures": [], "structure_from_the_learned_potential": {"cubic_cell_side_angstrom": 10.446, "positions_angstrom": {"Hf": [[8.469, 3.634, 6.64], [4.008, 8.692, 7.645], [2.65, 3.448, 4.236], [9.302, 8.585, 4.026], [4.047, 2.305, 8.567], [7.698, 0.611, 5.648], [2.688, 2.443, 1.041], [9.55, 8.785, 0.24], [6.436, 5.985, 4.08]], "Mg": [[6.188, 8.097, 10.388], [1.628, 8.29, 5.685], [2.845, 4.987, 7.108], [0.027, 1.514, 3.958], [1.897, 0.004, 8.982], [9.396, 6.885, 6.601], [3.585, 0.799, 5.833], [7.092, 0.37, 9.246]], "O": [[5.538, 6.142, 9.748], [0.711, 3.487, 3.477], [9.508, 7.87, 2.209], [6.569, 1.268, 2.798], [9.482, 10.295, 1.55], [7.726, 6.844, 7.666], [6.136, 3.778, 1.014], [3.936, 10.132, 3.442], [1.928, 1.775, 5.246], [10.065, 6.105, 8.395], [3.822, 3.726, 10.204], [0.055, 10.103, 9.489], [3.893, 4.527, 5.398], [0.16, 7.17, 4.937], [7.8, 7.364, 4.631], [3.622, 3.762, 2.389], [7.119, 2.499, 5.666], [7.448, 4.208, 8.435], [1.297, 4.333, 5.779], [8.22, 1.858, 0.057], [0.394, 8.393, 7.382], [8.671, 9.135, 6.282], [2.703, 8.5, 9.214], [5.165, 5.959, 2.278], [1.787, 1.395, 2.607], [0.744, 0.693, 7.361], [9.123, 2.412, 2.492], [4.483, 8.823, 0.839], [9.253, 5.084, 5.567], [4.451, 1.404, 1.505], [8.758, 0.131, 4.031], [9.202, 4.669, 0.33], [6.177, 9.079, 3.117], [9.677, 2.237, 5.691], [8.251, 0.869, 7.569], [2.384, 3.023, 7.658], [0.72, 7.535, 10.404], [10.095, 3.39, 8.02], [6.838, 10.129, 0.702], [2.739, 1.42, 9.865], [6.102, 3.968, 3.856], [6.629, 5.004, 6.048], [2.183, 5.573, 3.796], [3.563, 0.223, 7.835], [3.423, 9.198, 5.733], [4.398, 2.219, 4.313], [6.114, 9.726, 5.866], [8.004, 7.391, 0.258], [5.963, 2.019, 9.295], [5.841, 9.173, 8.647], [4.688, 7.135, 4.358], [1.811, 9.72, 1.1], [8.336, 9.141, 8.883], [3.11, 6.275, 0.97], [2.596, 8.049, 2.707], [7.589, 5.642, 2.511], [2.598, 7.058, 7.131], [4.864, 2.015, 6.721], [10.165, 5.448, 2.61], [5.431, 7.293, 7.08], [4.788, 4.369, 7.746], [1.827, 5.338, 8.948], [0.828, 9.644, 4.166], [0.966, 3.479, 0.503]], "Ti": [[0.932, 2.409, 6.727], [0.329, 5.292, 4.465], [6.092, 5.643, 7.846], [7.097, 8.46, 7.369], [10.19, 3.744, 1.854], [2.107, 10.024, 2.9], [1.269, 7.121, 8.575], [3.436, 6.458, 2.894], [5.356, 3.463, 5.731], [2.685, 8.169, 0.692], [8.776, 6.222, 1.453], [0.162, 4.591, 9.29], [4.686, 5.14, 0.591], [7.126, 3.214, 10.018], [5.368, 2.716, 2.746], [8.175, 0.995, 1.743], [5.364, 10.23, 1.845], [5.01, 8.946, 4.484], [9.74, 10.009, 7.817]]}}, "structure_relaxed_by_dft": {"cubic_cell_side_angstrom": 10.452, "positions_angstrom": {"Hf": [[8.457, 3.644, 6.636], [4.016, 8.694, 7.65], [2.646, 3.457, 4.223], [9.31, 8.583, 4.051], [4.033, 2.295, 8.564], [7.721, 0.617, 5.648], [2.697, 2.443, 1.034], [9.566, 8.799, 0.249], [6.443, 5.981, 4.089]], "Mg": [[6.186, 8.098, 10.4], [1.633, 8.282, 5.689], [2.839, 4.981, 7.106], [0.024, 1.529, 3.959], [1.907, 10.452, 8.963], [9.418, 6.893, 6.621], [3.587, 0.782, 5.801], [7.105, 0.364, 9.247]], "O": [[5.542, 6.141, 9.759], [0.693, 3.489, 3.489], [9.513, 7.893, 2.22], [6.569, 1.267, 2.805], [9.493, 10.337, 1.512], [7.737, 6.846, 7.674], [6.125, 3.766, 1.014], [3.952, 10.161, 3.46], [1.931, 1.783, 5.259], [10.087, 6.113, 8.395], [3.826, 3.723, 10.205], [0.087, 10.083, 9.491], [3.888, 4.529, 5.399], [0.156, 7.174, 4.945], [7.789, 7.375, 4.646], [3.624, 3.778, 2.38], [7.105, 2.491, 5.692], [7.441, 4.206, 8.433], [1.3, 4.331, 5.777], [8.21, 1.875, 0.047], [0.405, 8.392, 7.381], [8.683, 9.142, 6.279], [2.716, 8.497, 9.229], [5.175, 5.964, 2.283], [1.811, 1.406, 2.623], [0.733, 0.708, 7.376], [9.127, 2.42, 2.485], [4.476, 8.848, 0.825], [9.256, 5.098, 5.571], [4.453, 1.407, 1.504], [8.776, 0.126, 4.018], [9.229, 4.691, 0.329], [6.16, 9.061, 3.094], [9.669, 2.244, 5.686], [8.259, 0.859, 7.574], [2.367, 3.037, 7.681], [0.737, 7.536, 10.431], [10.088, 3.422, 8.008], [6.841, 10.141, 0.698], [2.741, 1.402, 9.872], [6.112, 3.966, 3.854], [6.635, 4.998, 6.049], [2.176, 5.579, 3.798], [3.566, 0.213, 7.823], [3.428, 9.183, 5.73], [4.395, 2.235, 4.302], [6.123, 9.746, 5.854], [8.008, 7.407, 0.274], [5.948, 2.0, 9.294], [5.857, 9.169, 8.648], [4.707, 7.125, 4.376], [1.783, 9.712, 1.142], [8.36, 9.15, 8.899], [3.125, 6.294, 0.978], [2.629, 8.064, 2.734], [7.605, 5.638, 2.516], [2.608, 7.054, 7.144], [4.83, 2.016, 6.708], [10.184, 5.463, 2.612], [5.438, 7.287, 7.087], [4.779, 4.374, 7.758], [1.833, 5.341, 8.972], [0.833, 9.649, 4.186], [0.967, 3.468, 0.512]], "Ti": [[0.925, 2.417, 6.73], [0.324, 5.292, 4.465], [6.085, 5.636, 7.846], [7.105, 8.456, 7.37], [10.195, 3.755, 1.85], [2.116, 10.038, 2.931], [1.289, 7.115, 8.587], [3.447, 6.462, 2.907], [5.346, 3.451, 5.715], [2.655, 8.175, 0.701], [8.788, 6.237, 1.46], [0.16, 4.594, 9.299], [4.677, 5.145, 0.597], [7.096, 3.206, 10.01], [5.383, 2.717, 2.737], [8.171, 1.006, 1.738], [5.351, 10.228, 1.83], [5.021, 8.941, 4.485], [9.758, 10.002, 7.827]]}}, "run_times": ["melt and quench on the learned potential PET-MAD-S 1.6 (with VASP's single points, to correct its pressure), 6 runs (98 to 101 atoms): 5,715 to 6,112 s each on 4 vCPUs (AMD EPYC).", "r²SCAN+rVV10 relaxation in VASP, 6 runs (98 to 101 atoms): 290 to 2,368 s each on 16 vCPUs (AMD EPYC, Intel Xeon).", "r²SCAN response to a field in VASP, 4 runs (98 to 101 atoms): 852 to 1,739 s each on 16 vCPUs (AMD EPYC, Intel Xeon).", "r²SCAN+rVV10 force constants in VASP, 4 runs (98 to 101 atoms): 692 to 1,055 s each on 16 vCPUs (AMD EPYC, Intel Xeon).", "r²SCAN+rVV10 elastic constants in VASP, 6 runs (98 to 101 atoms): 1,073 to 1,873 s each on 16 vCPUs (AMD EPYC, Intel Xeon).", "HSE06 levels in VASP, 4 runs (98 to 101 atoms): 254 to 277 s each on 16 vCPUs (AMD EPYC).", "r²SCAN optical spectrum in VASP, 4 runs (98 to 101 atoms): 528 to 1,312 s each on 16 vCPUs (AMD EPYC, Intel Xeon)."]}